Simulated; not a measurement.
{"formula": "Pb5S2I6", "space_group": "C2/m", "property": "band gap", "method": {"name": "HSE06, without phonons or spin–orbit coupling, but for the values that name the coupling", "program": "dft", "known_error": "In our tests on ten halides of Tl or Pb, HSE06 without spin–orbit coupling missed the measured gap by 0.3 eV on average, either way."}, "notes": ["The change that spin–orbit coupling makes to the gap is from HSE06 made self-consistent with it.", "In our tests on five halides of Tl or Pb, HSE06's gap with the coupling was 0.4 to 1.0 eV narrower than the measured one.", "Coordinates of k are in the reciprocal axes of the conventional cell."], "values": {"band_gap_eV": 2.45, "gap_type": "direct", "valence_top_at": "zone-boundary point k = (1, 0, 0)", "conduction_bottom_at": "zone-boundary point k = (1, 0, 0)", "least_direct_gap_eV": 2.45, "band_gap_with_spin_orbit_eV": 1.93, "gap_type_with_spin_orbit": "indirect", "least_direct_gap_with_spin_orbit_eV": 1.98}, "measured": ["Measured: band gap 1.73 eV (diffuse reflectance).", "Measured: optical gap 2.0 eV (single crystal, 298 K, approximate value, reflectance).", "Measured: optical gap 2.0 eV (approximate value, reflection spectra)."], "structure": {"cell": {"a": 14.4, "b": 4.451, "c": 14.642, "beta": 98.04}, "sites": [["Pb", "2a", 0, 0, 0], ["Pb", "4i", 0.127, 0, 0.4637], ["Pb", "4i", 0.216, 0, 0.7606], ["S", "4i", 0.281, 0, 0.5951], ["I", "4i", 0.1193, 0, 0.2036], ["I", "4i", 0.3633, 0, 0.0645], ["I", "4i", 0.4268, 0, 0.3557]], "relaxed_in": "r²SCAN+rVV10", "starting_structure": "a measured one from the Crystallography Open Database"}, "ground_state": {"method": "r²SCAN+rVV10", "program": "dft", "energy_above_hull_meV_per_atom": 0, "band_gap_eV": 2.09, "band_gap_with_spin_orbit_eV": 1.58, "magnetic_order": "none"}, "run_times": {"this_property": ["HSE06 single point with band energies, 2 runs (13 atoms): 25 s (15 k-points, bands at 2 k-points) and 54 s (24 k-points, bands at 5 k-points) on 16 vCPUs (AMD EPYC).", "HSE06+SOC single point with band energies (13 atoms, 15 k-points, bands at 2 k-points): 1.9 min on 32 vCPUs (AMD EPYC).", "Together these used 81 vCPU-minutes."]}}